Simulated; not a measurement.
{"formula": "TaRhZn2", "space_group": "P4mm", "property": "relaxed structure and formation energy", "method": {"name": "r²SCAN", "program": "dft", "known_error": "On alloys and other crystals with few anions or none in our tests, it missed measured formation enthalpies by 0.05 eV per atom and volumes by 1.5% on average. Its competing phases and elements may have used any of our builds. Put on one zero, their energies agreed within 0.13 meV per atom in nine of ten, but about one magnetic run in fifty ended in another state."}, "notes": ["A learned potential took the relaxation's first steps, and DFT finished it. No distortion of lower symmetry was looked for, except any that an order of spins or orbitals brings, so the crystal may be unstable against one.", "The values with spin–orbit coupling rest on a further run, with no atom moved. All the others leave it out.", "The hull is built from a list of measured and predicted phases of these elements, in the same method. Most of those were relaxed by a learned potential and then loosely by DFT, which in a few left the potential's cell as it was.", "In our tests the cohesive energies of 22 transition metals missed by 0.4 eV per atom on average, and a compound carries its elements' errors in proportion.", "The states at the Fermi level are averaged over about 0.1 eV.", "A label such as Zn1 counts that element's sites, in the structure's order.", "The formation energy is relative to bcc Ta, fcc Rh and hcp Zn.", "Our list of phases has no other structure of this formula, so none was compared."], "structure": {"cell": {"a": 2.988, "c": 6.617}, "sites": [["Ta", "1a", 0, 0, 0], ["Rh", "1b", 0.5, 0.5, 0.2454], ["Zn", "1a", 0, 0, 0.4847], ["Zn", "1b", 0.5, 0.5, 0.7181]], "relaxed_in": "r²SCAN", "before_relaxation": {"source": "a calculated one from the Alexandria database", "space_group": "P4mm", "cell": {"a": 3.014, "c": 6.717}, "sites": [["Ta", "1a", 0, 0, 0], ["Rh", "1b", 0.5, 0.5, 0.243], ["Zn", "1a", 0, 0, 0.4839], ["Zn", "1b", 0.5, 0.5, 0.7206]]}}, "values": {"formation_energy_eV_per_atom": -0.294, "energy_above_hull_meV_per_atom": 110, "cohesive_energy_eV_per_atom": 4.38, "band_gap_eV": 0.0, "states_at_fermi_level_per_eV_per_atom": 0.28, "unenhanced_sommerfeld_coefficient_mJ_per_K2_per_mol_of_atoms": 0.66, "density_g_per_cm3": 11.65, "volume_Å3_per_atom": 14.77, "magnetic_order": "none", "formation_energy_with_spin_orbit_eV_per_atom": -0.295, "band_gap_with_spin_orbit_eV": 0.0, "states_at_fermi_level_with_spin_orbit_per_eV_per_atom": 0.28, "dimensions_of_bonding": 3, "is_polar": true, "nearest_neighbours_Å": {"Zn–Zn": 2.62, "Rh–Zn": 2.64, "Ta–Rh": 2.66}, "neighbours": {"Ta": "4 Rh at 2.66 Å, 5 Zn (4 at 2.82 and 1 at 3.21 Å) and 4 Ta at 2.99 Å", "Rh": "4 Zn at 2.64 Å, 4 Ta at 2.66 Å and 4 Rh at 2.99 Å", "Zn1": "8 Zn (4 at 2.62 and 4 at 2.99 Å), 4 Rh at 2.64 Å and 1 Ta at 3.21 Å", "Zn2": "8 Zn (4 at 2.62 and 4 at 2.99 Å) and 4 Ta at 2.82 Å"}, "lowest_mixture_of_other_formulas": [{"formula": "TaZn2", "space_group": "P6_3/mmc", "share_of_atoms": 0.429, "formation_energy_eV_per_atom": -0.16, "structure_is_from": "the Materials Project"}, {"formula": "TaRh2Zn", "space_group": "I4/mmm", "share_of_atoms": 0.429, "formation_energy_eV_per_atom": -0.652, "structure_is_from": "OQMD"}, {"formula": "RhZn3", "space_group": "I4/mmm", "share_of_atoms": 0.143, "formation_energy_eV_per_atom": -0.386, "structure_is_from": "Alexandria"}], "energy_above_that_mixture_meV_per_atom": 110}, "notes_on_the_results": {"notes": ["No lower state came from starting with parallel or opposed spins. The first, coarse run had moments, which died in the relaxation.", "Its electrons could fill whole bands, but these overlap the next by at least 1.32 eV."]}, "run_times": {"relaxation_and_ground_state": ["The learned potential PET-MAD, first guess at the structure, which DFT may not use (4 atoms): 8 s on 4 vCPUs (AMD EPYC).", "r²SCAN single point, 9 runs: from 7 s (4 atoms, 576 k-points, light settings) to 40 s (8 atoms, 288 k-points, spin-polarised, light settings) on 4 vCPUs (Intel Xeon), summing to 2.7 min.", "r²SCAN relaxation, 2 runs (4 atoms, 648 k-points, spin-polarised, 10 steps): 51 to 58 s each on 4 vCPUs (Intel Xeon).", "r²SCAN relaxation (4 atoms, 3,388 k-points, 6 steps): 17 s on 16 vCPUs (Intel Xeon).", "r²SCAN single point with band energies (4 atoms, 726 k-points, bands at 325 k-points): 22 s on 4 vCPUs (Intel Xeon).", "r²SCAN single point with density of states (4 atoms, 2,744 k-points): 36 s on 4 vCPUs (Intel Xeon).", "r²SCAN+SOC single point with density of states (4 atoms, 2,744 k-points): 8 s on 16 vCPUs (AMD EPYC).", "Together these used 29 vCPU-minutes."]}}